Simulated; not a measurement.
{"formula": "Ba2ScHO3", "space_group": "I4mm", "property": "refractive index and optical absorption", "method": {"name": "r²SCAN by independent particles, moved to HSE06's gap, without excitons, local fields, phonons or spin–orbit coupling", "program": "dft", "known_error": "In our tests on 54 crystals with direct gaps over 1.2 eV, it missed the refractive index measured below the gap by 3% on average, while Abbe numbers were about a quarter too high, and absorption near the edge was often only half the measured."}, "notes": ["Coordinates of k are in the reciprocal axes of the conventional cell.", "The remaining notes are on the crystal's structure and ground state.", "The gap in r²SCAN is typically 20 to 30% too narrow, by our tests."], "caution": "The crystal's structure or ground state is in some doubt; see the notes after the results.", "values": {"refractive_index_at_long_wavelengths": 1.97, "electronic_permittivity": 3.88, "refractive_index_at_589_nm": 2.01, "refractive_index_at_589_nm_by_polarisation": {"across c": 2.0, "along c": 2.03}, "birefringence_at_long_wavelengths": 0.026, "birefringence_at_589_nm": 0.028, "abbe_number": 31, "onset_of_direct_absorption_at_1_per_μm_eV": 5.36, "onset_above_band_gap_eV": 0.35, "onset_of_direct_absorption_at_10_per_μm_eV": 5.45, "direct_absorption_at_589_nm_per_μm": 0, "efficiency_of_an_ideal_solar_cell_0.5_μm_thick_by_direct_absorption_percent": 0.0}, "structure": {"cell": {"a": 4.154, "c": 13.579}, "sites": [["Ba", "2a", 0, 0, 0], ["Ba", "2a", 0, 0, 0.2732], ["Sc", "2a", 0, 0, 0.6243], ["O", "2a", 0, 0, 0.4756], ["O", "4b", 0, 0.5, 0.1433], ["H", "2a", 0, 0, 0.7999]], "relaxed_in": "r²SCAN", "starting_structure": "a calculated one, made by putting other elements into a structure from the Materials Project or the Crystallography Open Database and relaxing it with the learned potential PET-OMat"}, "ground_state": {"method": "r²SCAN", "program": "dft", "energy_above_hull_meV_per_atom": 12, "magnetic_order": "none"}, "notes_on_the_results": {"notes": ["Every transition is moved up by 0.86 eV, which makes the least direct gap 5.12 eV, as in HSE06. The band gap in HSE06 is 5.01 eV, and without phonons nothing is absorbed between the two.", "The transition across r²SCAN's least direct gap, at a point near k = (0.05, 0.01, 1), is weak: its Kane energy 2|p|²/m is 0.01 eV, as a mean over polarisations (0.02 across c and 0.00 along c). The first transition at that point whose mean Kane energy is 1 eV or more lies 1.02 eV higher.", "The polarisations' onsets lie close together: their spread, from where one reaches 1 per μm to where all do, is 0.04 eV.", "Up to 12 eV, the mean ε₂, smoothed by 0.1 eV, has peaks of 5.2 at 6.1 eV, 5.6 at 7.3 eV, 4.3 at 8.8 eV and 4.4 at 9.8 eV.", "The onsets share the error of HSE06's gap. In our tests on crystals other than halides to which it gave 4 to 6 eV, HSE06 missed 14 measured band gaps by 0.4 eV on average, nearly always too narrow, and 28 edges of absorption by as much, either way.", "The remaining notes are on the crystal's structure and ground state.", "The crystal lies 12 meV per atom above another structure of this formula, one built by analogy with a form of Ba₂ScO₃F, in space group P4/nmm."]}, "run_times": {"this_property": ["HSE06 single point with band energies (7 atoms, 75 k-points, bands at 8 k-points): 9 s on 16 vCPUs (AMD EPYC).", "r²SCAN single point with independent-particle optics (7 atoms, 147 k-points, 65 bands, k·p interpolation between the k-points): 18 s on 4 vCPUs (AMD EPYC).", "r²SCAN single point with independent-particle optics (7 atoms, 147 k-points, 1 k-point for the optics, 29 empty bands): 9 s on 4 vCPUs (AMD EPYC).", "Together these used 4.2 vCPU-minutes."]}}